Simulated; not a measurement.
{"formula": "TeSO5", "space_group": "P-1", "property": "Bader charges", "method": {"name": "r²SCAN+rVV10, with Bader's analysis of the density", "program": "our DFT code", "known_error": "In our tests on over 100 crystals, our DFT code's and VASP's mean charges of an element differed by 0.01 e in the median, and by about 0.3 e at most, in perchlorates, where our DFT code's match a calculation with all the electrons."}, "notes": ["Sites are numbered by element in the order of the structure's list, and are given only where an element's atoms differ by 0.05 e or more.", "A Bader charge is not an oxidation state: in a salt it's usually smaller, and in an alloy it also counts how the atoms share the space.", "Our own script averages the atoms' charges, and gives any maximum of the density on a bond between two like atoms of a non-metal or metalloid to those atoms.", "The values leave out spin–orbit coupling.", "The remaining notes are on the crystal's structure and ground state.", "The gap in r²SCAN+rVV10 is typically 20 to 30% too narrow, by our tests.", "With spin–orbit coupling a gap in r²SCAN+rVV10 is usually too narrow, so it needn't be nearer the real one than the gap without."], "caution": "The crystal's structure or ground state is in some doubt; see the notes after the results.", "values": {"mean_charges_e": {"Te": 2.61, "S": 4.05, "O": -1.33}, "charges_of_unlike_sites_e": {"Te1": 2.59, "Te2": 2.59, "Te3": 2.64, "Te4": 2.61, "O1": -1.32, "O2": -1.38, "O3": -1.32, "O4": -1.4, "O5": -1.18, "O6": -1.31, "O7": -1.4, "O8": -1.34, "O9": -1.4, "O10": -1.19, "O11": -1.21, "O12": -1.34, "O13": -1.41, "O14": -1.35, "O15": -1.4, "O16": -1.39, "O17": -1.34, "O18": -1.41, "O19": -1.3, "O20": -1.22}, "mean_basin_volumes_Å3": {"Te": 15.5, "S": 3.5, "O": 14.8}}, "structure": {"cell": {"a": 8.175, "b": 8.328, "c": 11.792, "alpha": 82.29, "beta": 71.02, "gamma": 81.25}, "sites": [["Te", "2i", 0.0517, 0.2233, 0.2242], ["Te", "2i", 0.0714, 0.8195, 0.1577], ["Te", "2i", 0.4039, 0.2533, 0.3458], ["Te", "2i", 0.432, 0.6904, 0.2626], ["S", "2i", 0.1869, 0.3448, 0.601], ["S", "2i", 0.2234, 0.8304, 0.5237], ["S", "2i", 0.2468, 0.388, 0.9565], ["S", "2i", 0.3086, 0.8962, 0.8799], ["O", "2i", 0.0293, 0.8615, 0.5887], ["O", "2i", 0.0819, 0.4855, 0.6545], ["O", "2i", 0.1108, 0.1891, 0.6717], ["O", "2i", 0.1245, 0.9221, 0.8781], ["O", "2i", 0.1404, -0.0041, 0.2154], ["O", "2i", 0.1725, 0.3393, 0.4757], ["O", "2i", 0.1711, 0.5264, 0.0252], ["O", "2i", 0.1991, 0.2313, 0.0376], ["O", "2i", 0.2009, 0.3832, 0.8478], ["O", "2i", 0.2284, 0.6719, 0.2202], ["O", "2i", 0.2584, 0.2749, 0.2438], ["O", "2i", 0.2416, 0.7012, 0.4412], ["O", "2i", 0.2906, 0.9751, 0.4521], ["O", "2i", 0.3039, 0.878, 0.0086], ["O", "2i", 0.3024, 0.7689, 0.6184], ["O", "2i", 0.3727, 0.3242, 0.5869], ["O", "2i", 0.3914, 0.7377, 0.8286], ["O", "2i", 0.4084, 0.0259, 0.8118], ["O", "2i", 0.446, 0.3749, 0.9169], ["O", "2i", 0.4546, 0.4713, 0.3197]], "relaxed_in": "r²SCAN+rVV10", "starting_structure": "a calculated one from the Materials Project"}, "ground_state": {"method": "r²SCAN+rVV10", "program": "our DFT code", "energy_above_hull_meV_per_atom": 0, "magnetic_order": "none"}, "notes_on_the_results": {"notes": ["The remaining notes are on the crystal's structure and ground state.", "The ground state's band edges weren't searched for again with spin–orbit coupling, so its gap with that may be too wide."]}, "run_times": {"this_property": ["Our DFT code, r²SCAN+rVV10 single point with Bader charges (56 atoms, 72 k-points): 49 s on 16 vCPUs (AMD EPYC)."]}}